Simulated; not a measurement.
{"formula": "Ti3VN4", "space_group": "Pm-3m", "property": "dilute substitutional solute", "of": {"solute": "Si"}, "method": {"name": "r²SCAN supercell, relaxed in a fixed cell and corrected for its strain", "program": "dft", "known_error": "In pure non-magnetic metals, plain r²SCAN missed 22 measured heats of solution by 0.13 eV on average and up to 0.5, 32 changes of volume by 0.6 Å³ and up to 3.8, with transition metals' the worst, and 18 bindings with a vacancy by 0.07 eV and up to 0.2, and all three heats at saturation were 0.3 to 0.7 eV too high; no compound was checked; no magnet was checked in this functional."}, "notes": ["One atom of Si took the place of one of Ti or V or N in an antiferromagnetic supercell of 96 atoms that repeats every 10.3 Å, and the atoms were relaxed in the fixed cell. Each of four unlike sites was calculated.", "No site between the atoms was calculated. Each relaxation kept its starting symmetry, so a lower form with less would have been missed. Zero-point motion and the entropy of vibrations are left out.", "An element's sites are numbered in the order in which the structure lists them.", "The remaining notes are on the crystal's structure and ground state.", "r²SCAN can give a metal moments that are too large, or that the real one lacks, and can choose the wrong order."], "structure": {"cell": {"a": 4.22}, "sites": [["Ti", "3c", 0, 0.5, 0.5], ["V", "1a", 0, 0, 0], ["N", "1b", 0.5, 0.5, 0.5], ["N", "3d", 0.5, 0, 0]], "relaxed_in": "r²SCAN", "starting_structure": "an ordered model of a disordered alloy, made by putting other elements into a structure from the Materials Project or the Crystallography Open Database and relaxing it with the learned potential PET-OMat"}, "values": {"replaces": "Ti", "heat_of_solution_from_its_element_eV": 0.75, "chemical_potential_of_the_replaced_atom_for_that_heat_from_its_element_eV": -2.86, "heat_of_solution_at_saturation_eV": 2.08, "change_of_volume_Å3_per_solute_atom": -3.1}, "ground_state": {"method": "r²SCAN", "program": "dft", "energy_above_hull_meV_per_atom": 1, "magnetic_order": "antiferromagnetic"}, "notes_on_the_results": {"notes": ["Its heat of solution on Ti is 0.75 eV, counted from Si (space group Fd-3m). That is for the growth of the host that favours the solute most, with a chemical potential, counted from the element at 0 K, of −2.86 eV for Ti, in equilibrium with N₂ gas at 1000 K and 1 bar and solid VN from the Materials Project. It would be 0.92 eV on V, 4.81 eV on N2 and 4.91 eV on N1, in the growth that favours each. So those differences aren't site preferences. In a growth in which the host is poorest in Ti, the Si prefers the site of Ti to that of V by 0.17 eV. In a growth in which the host is poorest in V, the Si prefers the site of Ti to that of V by 0.17 eV. In a growth in which the host is poorest in N, the Si prefers the site of Ti to that of V by 0.17 eV. At saturation the heat on Ti is 2.08 eV, with chemical potentials, counted from the elements at 0 K, of −0.46 eV for Si and −1.99 eV for Ti, in equilibrium with solid VN from the Materials Project, solid Si₃N₄ from the Materials Project and solid V₁₀Si₆N (structure by analogy). That heat depends on how stable solid V₁₀Si₆N really is, for which only a predicted structure was used. The higher that is, the less dissolves.", "Relaxing moves the nearest atoms: 6 N by 0.17 Å inwards on average. By the cell's stress and the host's bulk modulus, each atom of Si would shrink the crystal by 3.1 Å³, or 33% of a mean atom's volume. The Si has next to no moment."]}, "run_times": {"this_property": ["Choice of a supercell: 2 s on 16 vCPUs (AMD EPYC).", "r²SCAN single point, 6 runs (spin-polarised): from 32 s (16 atoms, 1,152 k-points) to 11 min (96 atoms, 192 k-points) on 16 vCPUs (AMD EPYC), summing to 29 min.", "r²SCAN single point (96 atoms, 192 k-points, spin-polarised): 14 min on 32 vCPUs (AMD EPYC).", "r²SCAN relaxation in a fixed cell, 8 runs (96 atoms, 3×3×3 k-mesh, spin-polarised): from 84 s (4 steps) to 6.0 min (6 steps) on 16 vCPUs (AMD EPYC), summing to 28 min.", "Together these used 23 vCPU-hours.", "Its runs, timed or not, include those on the perfect crystal, but not any shared ones behind its elements' energies and its competing phases."]}}